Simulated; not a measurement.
{"series": "Loss of OSiMe3 from MMe3(OSiMe3) as a radical, in the gas", "what_changes": "the central atom, M", "about": "These values are gathered from the members' own records, and the series may have further members that aren't given here. A pair of members is compared in the methods that have both. The methods disagree on it if two put it in opposite orders, each by more than any stated margin, and it's otherwise too close to tell if one is within that margin. Signs are counted likewise. A percentage is null where the mean size is within the margin. Agreement between methods doesn't show that they're right.", "quantities": [{"quantity": "the reaction's enthalpy at 298 K, in kJ/mol", "methods_and_checks": ["Single points, in Gaussian bases, on PBE0-D3(BJ) structures, with shared vibrational and spin–orbit terms. CCSD(T) is in a triple-zeta basis, with MP2's correction to quadruple zeta. A member may never have been made. The check that follows covers only the members that are marked as within it. On 36 measured main-group bond enthalpies (nearly all to H, halogens or alkyls, and none of them to Ga or In), ωB97M-V is off by a mean of 10 kJ/mol (3.1%), and passes the marks that were set beforehand."], "members": [{"member": "GeMe3(OSiMe3)", "ωB97M-V": 462.7, "PBE0-D3(BJ)": 446.9, "r²SCAN-D4": 439.6, "ωB97M(2)": 473.3, "CCSD(T)": 476.3}, {"member": "SnMe3(OSiMe3)", "ωB97M-V": 421.6, "PBE0-D3(BJ)": 405.3, "r²SCAN-D4": 398.4, "ωB97M(2)": 430.8, "CCSD(T)": 433.8}], "agreement": {"margin": 4.0, "all methods": {"on_each_member's_sign": {"agree": 2, "disagree": 0}, "on_each_pair's_order": {"agree": 1, "disagree": 0}}, "PBE0-D3(BJ) against ωB97M-V": {"on_each_member's_sign": {"agree": 2, "disagree": 0}, "on_each_pair's_order": {"agree": 1, "disagree": 0}, "mean_difference": -16.1, "mean_absolute_difference_as_percent_of_the_mean_size": 3.6, "mean_absolute_difference_in_changes_between_members_as_percent_of_their_mean_size": 1.2}, "r²SCAN-D4 against ωB97M-V": {"on_each_member's_sign": {"agree": 2, "disagree": 0}, "on_each_pair's_order": {"agree": 1, "disagree": 0}, "mean_difference": -23.2, "mean_absolute_difference_as_percent_of_the_mean_size": 5.2, "mean_absolute_difference_in_changes_between_members_as_percent_of_their_mean_size": 0.2}, "ωB97M(2) against ωB97M-V": {"on_each_member's_sign": {"agree": 2, "disagree": 0}, "on_each_pair's_order": {"agree": 1, "disagree": 0}, "mean_difference": 9.9, "mean_absolute_difference_as_percent_of_the_mean_size": 2.2, "mean_absolute_difference_in_changes_between_members_as_percent_of_their_mean_size": 3.4}, "CCSD(T) against ωB97M-V": {"on_each_member's_sign": {"agree": 2, "disagree": 0}, "on_each_pair's_order": {"agree": 1, "disagree": 0}, "mean_difference": 12.9, "mean_absolute_difference_as_percent_of_the_mean_size": 2.9, "mean_absolute_difference_in_changes_between_members_as_percent_of_their_mean_size": 3.4}}}, {"quantity": "the length of the bond that breaks, in Å", "methods_and_checks": ["Relaxed in PBE0-D3(BJ), in the DFT code. On 33 measured gas-phase bond lengths, PBE0-D3(BJ) is off by a mean of 0.009 Å (0.5%), and passes the marks that were set beforehand."], "members": [{"member": "GeMe3(OSiMe3)", "PBE0-D3(BJ)": 1.781}, {"member": "SnMe3(OSiMe3)", "PBE0-D3(BJ)": 1.976}]}]}